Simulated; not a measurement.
{"material": "Ru₂Si on BP(001)", "family": "semiconductors under one contact", "design": {"semiconductor": "BP", "face": "(001)", "contact": "Ru2Si"}, "name": "Ru₂Si on BP(001)", "semiconductor": "BP", "semiconductor_face": "(001)", "contact": "Ru2Si", "contact_structure": "Co₂Si type", "contact_space_group": "Pnma", "spin": "none, so any magnetic order is left out", "terminating_element": null, "segregated_element": null, "method": "Periodic cells of alternating semiconductor and contact, each with two interfaces and its own orientation of the contact, which takes the strain. The learned potential PET-MAD chose each cell's endings and arrangement. Our DFT code then relaxed all but the semiconductor's middle in r²SCAN (PAW, 480 eV). A barrier joins r²SCAN's Fermi level to the bulk's HSE06 band edges through the electrostatic potential in that middle, with spin–orbit coupling in the valence edge. It and the interface energy are means of the cell's two interfaces. The interface energy is against the bulk semiconductor and the strained contact, whose strain energy is the learned potential's, at the chemical potentials given, which are in the middle of any range that is left free, and against the pure element for any added atoms. That with no reservoir has each cell at the potentials that favour it least, of those that the two crystals allow. A relaxation has settled once its forces are under 0.12 eV/Å and the next step promises under 0.03 eV, or once they are under 0.35 eV/Å and two steps have gained under 0.03 eV.", "check_against_measurements": {"summary": "The calculated electron barriers were compared with 84 published values, for cleanly laid metals and a few silicides on 16 semiconductors, and their difference between two semiconductors under one contact was 0.42 eV off (root mean square), or 0.38 eV without two partly finished cases. Diamond, SiC, GaN and ZnO were then set aside, as their barriers had been 0.6 to 1.2 eV off in separate checks of changing the contact, and on the other eleven it was 0.30 eV off, against 0.58 eV for predicting none, with barriers that were 0.16 eV too low on average, and nearly 0.4 eV on ZnS, ZnTe and CdTe. The difference between two contacts on one III–V crystal was worse than predicting none, and so was that between two nitrides or other such compounds on Si or Ge. On Ge, counting a later comparison, six of the seven contacts that were calculated under 0.35 eV measure 0.49 to 0.60. The ordered alloys, InAs, GaSb, AlSb, AlP, BP, BAs, BeTe, CdSe, the polar faces of CdS, compound contacts on any of these but Si and Ge, hole barriers, interface energies and the effect of changing the face are unchecked.", "properties": {"electron barrier": {"bar": "missed, with an error in a change of 0.42 eV, against a bar of 0.40 and 1.50 for predicting no change, once two partly finished cases are counted", "least_change_taken_as_resolved": "0.45 eV"}}, "failed": {"a barrier's change between two contacts on one III–V crystal": "an error in a change of 0.22 eV, against a bar of 0.40 and 0.17 for predicting no change", "a barrier's change between two nitrides or other such compounds on Si or Ge": "an error in a change of 0.36 eV, against a bar of 0.40 and 0.26 for predicting no change"}}, "notes": ["with one cell, the barrier is that of the arrangement found, and another search could give a different one", "every interface is clean and at 0 K; the search lets the outer 3 to 4 Å of each crystal mix, which for a reactive metal can take up most or all of the contact, as that may be only 11 Å thick", "the search is short and can miss the lowest arrangement, and the barriers have no image lowering or band bending", "the k-mesh is shifted to leave out the zone's centre, so states at a band's very edge aren't sampled; a negative barrier means that the Fermi level lies in the band, and its size is rough", "VASP supplied the band edges' small steps from the k-mesh to the true extrema, and the spin–orbit shift"], "caution": "Some of these results are doubtful; see the notes after them.", "electron_barrier_eV": 1.41, "hole_barrier_eV": 0.54, "hse06_band_gap_eV": 1.95, "interface_energy_J_per_m2": 1.29, "interface_energy_with_no_reservoir_J_per_m2": 2.1, "values_are": "means over the cells", "cells_without_a_result": 0, "barrier_standard_error_eV": 0.14, "barrier_standard_error_is": "from the 0.14 eV by which such a contact's cells usually scatter", "chemical_potentials_against_the_elements_eV": {"B": -0.48, "P": -0.48, "Ru": -0.3, "Si": -0.6}, "cells": [{"contact_face": "(001)", "contact_strains_percent": [2.6, -5.0], "area_angstrom2": 61.6, "formula": "B54P60Ru41Si26", "electron_barrier_eV": 1.41, "hole_barrier_eV": 0.54, "interface_energy_J_per_m2": 1.29, "rough_electron_barriers_at_the_semiconductors_upper_and_lower_faces_from_the_field_in_its_middle_eV": [1.48, 1.33], "k_mesh": [4, 4, 1], "largest_force_eV_per_angstrom": 0.099, "relaxation_settled": true, "thickest_mixed_layer_angstrom": 0.0, "contact_atoms": 67, "contact_atoms_over_3.6_angstrom_from_the_semiconductors": 46, "structure_from_the_learned_potential": {"lattice_angstrom": [[6.409, 0.0, 0.0], [0.0, 9.614, 0.0], [-2.002, 3.692, 37.059]], "species": ["Ru", "Ru", "Ru", "Ru", "Ru", "Ru", "Si", "Si", "Si", "Ru", "Ru", "Ru", "Si", "Si", "Ru", "Ru", "Si", "P", "P", "P", "P", "P", "P", "B", "B", "B", "B", "B", "B", "P", "P", "P", "P", "P", "P", "B", "B", "B", "B", "B", "B", "P", "P", "P", "P", "P", "P", "B", "B", "B", "B", "B", "B", "P", "P", "P", "P", "P", "P", "B", "B", "B", "B", "B", "B", "P", "P", "P", "P", "P", "P", "B", "B", "B", "B", "B", "B", "P", "P", "P", "P", "P", "P", "B", "B", "B", "B", "B", "B", "P", "P", "P", "P", "P", "P", "B", "B", "B", "B", "B", "B", "P", "P", "P", "P", "P", "P", "B", "B", "B", "B", "B", "B", "P", "P", "P", "P", "P", "P", "B", "B", "B", "B", "B", "B", "P", "P", "P", "P", "P", "P", "Si", "Si", "Ru", "Ru", "Ru", "Ru", "Ru", "Si", "Si", "Si", "Ru", "Si", "Si", "Si", "Ru", "Ru", "Ru", "Ru", "Ru", "Ru", "Si", "Si", "Si", "Ru", "Ru", "Ru", "Ru", "Ru", "Ru", "Si", "Si", "Si", "Ru", "Ru", "Ru", "Ru", "Ru", "Ru", "Si", "Si", "Si", "Ru", "Ru", "Ru", "Ru", "Ru", "Ru", "Si", "Si", "Si"], "cartesian_positions_angstrom": [[5.6, 8.074, -15.108], [1.393, 4.816, -14.627], [3.584, 1.579, -14.572], [5.6, 3.325, -14.25], [3.495, 6.4, -14.255], [1.496, 9.566, -14.154], [5.898, 0.894, -13.43], [1.464, 7.357, -13.384], [3.412, 3.912, -13.423], [5.899, 6.166, -13.233], [4.262, 8.857, -12.743], [1.577, 2.549, -12.597], [6.186, 4.05, -12.186], [2.367, 0.426, -12.05], [1.908, 5.332, -11.955], [4.516, 2.035, -11.942], [3.959, 6.644, -11.939], [4.731, 0.099, -10.467], [1.668, 3.446, -10.375], [1.622, 9.059, -10.152], [1.636, 6.682, -10.111], [4.829, 3.567, -10.126], [4.765, 5.936, -9.995], [6.361, 9.556, -9.235], [0.075, 3.296, -9.121], [3.232, 9.531, -9.118], [3.178, 3.269, -9.087], [0.008, 6.409, -9.032], [3.189, 6.39, -8.922], [0.021, 1.598, -8.087], [3.195, 1.588, -8.04], [6.347, 8.03, -7.946], [0.054, 4.813, -7.884], [3.27, 8.012, -7.878], [3.145, 4.79, -7.846], [4.819, 1.599, -6.894], [1.598, 1.596, -6.873], [1.595, 8.024, -6.822], [4.811, 4.805, -6.786], [4.822, 8.022, -6.742], [1.592, 4.803, -6.712], [1.592, 3.173, -5.665], [1.597, 6.429, -5.649], [1.599, 0.013, -5.695], [4.813, 3.183, -5.694], [4.814, 6.406, -5.645], [4.818, 0.029, -5.677], [3.205, 0.011, -4.548], [3.207, 3.19, -4.544], [3.205, 6.415, -4.523], [6.415, 0.012, -4.54], [6.403, 3.19, -4.535], [6.411, 6.412, -4.516], [3.205, 1.602, -3.399], [3.205, 4.807, -3.399], [3.205, 8.012, -3.399], [6.409, 1.602, -3.399], [6.409, 4.807, -3.399], [6.409, 8.012, -3.399], [4.807, 8.012, -2.266], [4.807, 1.602, -2.266], [4.807, 4.807, -2.266], [1.602, 8.012, -2.266], [1.602, 1.602, -2.266], [1.602, 4.807, -2.266], [4.807, 9.614, -1.133], [4.807, 3.205, -1.133], [4.807, 6.409, -1.133], [1.602, 9.614, -1.133], [1.602, 3.205, -1.133], [1.602, 6.409, -1.133], [0.0, 6.409, 0.0], [0.0, 0.0, 0.0], [0.0, 3.205, 0.0], [3.205, 6.409, 0.0], [3.205, 0.0, 0.0], [3.205, 3.205, 0.0], [0.0, 8.012, 1.133], [0.0, 1.602, 1.133], [0.0, 4.807, 1.133], [3.205, 8.012, 1.133], [3.205, 1.602, 1.133], [3.205, 4.807, 1.133], [1.602, 4.807, 2.266], [1.602, 8.012, 2.266], [1.602, 1.602, 2.266], [4.807, 4.807, 2.266], [4.807, 8.012, 2.266], [4.807, 1.602, 2.266], [1.602, 6.409, 3.399], [1.602, 0.0, 3.399], [1.602, 3.205, 3.399], [4.807, 6.409, 3.399], [4.807, 0.0, 3.399], [4.807, 3.205, 3.399], [3.204, 3.204, 4.535], [3.213, 6.412, 4.53], [3.207, 0.003, 4.536], [0.0, 3.201, 4.533], [-0.009, 6.404, 4.535], [-0.002, 0.002, 4.54], [3.212, 4.81, 5.66], [3.208, 8.012, 5.667], [3.206, 1.604, 5.681], [-0.002, 4.796, 5.67], [-0.012, 8.007, 5.667], [-0.006, 1.609, 5.684], [1.597, 7.99, 6.773], [1.613, 4.833, 6.779], [1.601, 1.607, 6.814], [4.804, 4.778, 6.81], [4.801, 8.02, 6.822], [4.803, 1.614, 6.835], [1.575, 9.565, 7.897], [4.809, 6.378, 7.909], [1.635, 3.26, 7.912], [1.6, 6.413, 7.948], [4.784, 0.029, 7.984], [4.802, 3.195, 8.022], [0.07, 3.262, 9.048], [6.367, 6.412, 9.066], [3.244, 6.37, 9.049], [3.128, 9.599, 9.066], [0.013, 9.597, 9.099], [3.166, 3.223, 9.18], [0.438, 1.651, 10.078], [3.284, 7.974, 10.151], [0.07, 4.843, 10.257], [2.697, 1.552, 10.223], [6.209, 7.996, 10.254], [3.233, 4.852, 10.326], [1.577, 7.418, 11.411], [4.816, 0.729, 11.963], [1.59, 5.136, 12.029], [4.619, 8.074, 12.025], [4.951, 4.935, 12.044], [0.029, 2.307, 12.212], [2.651, 1.102, 12.63], [4.281, 2.948, 12.941], [0.446, 0.186, 13.277], [3.52, 6.162, 13.459], [1.842, 7.812, 13.634], [6.195, 6.27, 13.725], [1.591, 2.984, 13.889], [3.74, 9.234, 14.203], [5.859, 8.405, 14.874], [1.753, 5.201, 14.831], [3.554, 2.252, 14.994], [5.839, 3.7, 14.825], [1.657, 0.338, 15.381], [3.582, 7.12, 15.69], [6.09, 1.573, 16.012], [1.383, 7.64, 16.326], [3.885, 4.702, 15.946], [4.216, 9.777, 16.515], [5.998, 6.032, 16.287], [1.65, 3.052, 16.535], [0.24, 9.309, 17.663], [2.106, 5.54, 17.464], [4.387, 2.825, 17.326], [4.815, 7.705, 17.736], [0.054, 4.318, 17.818], [2.423, 1.128, 17.724], [0.208, 2.122, 18.606], [2.6, 8.195, 18.43], [4.456, 5.335, 18.574], [4.472, 0.56, 19.164], [0.3, 6.807, 18.947], [2.489, 3.441, 19.174], [-0.086, 8.95, 20.083], [2.3, 5.82, 19.971], [4.665, 2.943, 19.837], [4.359, 7.469, 20.284], [0.138, 4.359, 20.263], [1.905, 0.694, 20.024], [6.052, 1.519, 21.191], [1.738, 7.816, 21.098], [4.03, 4.836, 21.221], [3.656, 9.385, 21.49], [6.01, 6.285, 21.57], [1.536, 2.945, 21.494]]}, "structure_relaxed_in_r2scan": {"lattice_angstrom": [[6.409, 0.0, 0.0], [0.0, 9.614, 0.0], [-2.002, 3.69, 37.052]], "species": ["Ru", "Ru", "Ru", "Ru", "Ru", "Ru", "Si", "Si", "Si", "Ru", "Ru", "Ru", "Si", "Si", "Ru", "Ru", "Si", "P", "P", "P", "P", "P", "P", "B", "B", "B", "B", "B", "B", "P", "P", "P", "P", "P", "P", "B", "B", "B", "B", "B", "B", "P", "P", "P", "P", "P", "P", "B", "B", "B", "B", "B", "B", "P", "P", "P", "P", "P", "P", "B", "B", "B", "B", "B", "B", "P", "P", "P", "P", "P", "P", "B", "B", "B", "B", "B", "B", "P", "P", "P", "P", "P", "P", "B", "B", "B", "B", "B", "B", "P", "P", "P", "P", "P", "P", "B", "B", "B", "B", "B", "B", "P", "P", "P", "P", "P", "P", "B", "B", "B", "B", "B", "B", "P", "P", "P", "P", "P", "P", "B", "B", "B", "B", "B", "B", "P", "P", "P", "P", "P", "P", "Si", "Si", "Ru", "Ru", "Ru", "Ru", "Ru", "Si", "Si", "Si", "Ru", "Si", "Si", "Si", "Ru", "Ru", "Ru", "Ru", "Ru", "Ru", "Si", "Si", "Si", "Ru", "Ru", "Ru", "Ru", "Ru", "Ru", "Si", "Si", "Si", "Ru", "Ru", "Ru", "Ru", "Ru", "Ru", "Si", "Si", "Si", "Ru", "Ru", "Ru", "Ru", "Ru", "Ru", "Si", "Si", "Si"], "cartesian_positions_angstrom": [[5.583, 8.07, -15.148], [1.377, 4.771, -14.624], [3.583, 1.537, -14.584], [5.576, 3.284, -14.234], [3.43, 6.391, -14.256], [1.49, 9.549, -14.168], [5.927, 0.916, -13.417], [1.404, 7.35, -13.383], [3.413, 3.898, -13.375], [5.864, 6.143, -13.29], [4.282, 8.854, -12.757], [1.549, 2.553, -12.628], [6.158, 4.091, -12.176], [2.383, 0.434, -12.064], [1.883, 5.311, -11.984], [4.517, 2.007, -11.94], [3.995, 6.604, -11.948], [4.728, 0.086, -10.459], [1.669, 3.457, -10.391], [1.64, 9.104, -10.138], [1.646, 6.696, -10.113], [4.832, 3.56, -10.11], [4.758, 5.97, -9.974], [6.36, 9.565, -9.238], [0.089, 3.289, -9.128], [3.251, 9.542, -9.113], [3.165, 3.26, -9.099], [0.016, 6.414, -9.037], [3.182, 6.408, -8.916], [0.022, 1.603, -8.079], [3.196, 1.596, -8.031], [6.351, 8.032, -7.951], [0.06, 4.816, -7.894], [3.268, 8.022, -7.873], [3.141, 4.797, -7.853], [4.821, 1.601, -6.892], [1.599, 1.595, -6.868], [1.595, 8.023, -6.82], [4.813, 4.808, -6.798], [4.825, 8.02, -6.746], [1.592, 4.802, -6.715], [1.593, 3.177, -5.665], [1.597, 6.428, -5.648], [1.597, 0.01, -5.692], [4.813, 3.189, -5.701], [4.814, 6.408, -5.65], [4.822, 0.027, -5.681], [3.209, 0.01, -4.55], [3.211, 3.19, -4.546], [3.206, 6.413, -4.525], [6.413, 0.012, -4.539], [6.402, 3.189, -4.538], [6.409, 6.41, -4.518], [3.205, 1.602, -3.399], [3.205, 4.807, -3.399], [3.205, 8.012, -3.399], [6.409, 1.602, -3.399], [6.409, 4.807, -3.399], [6.409, 8.012, -3.399], [4.807, 8.012, -2.266], [4.807, 1.602, -2.266], [4.807, 4.807, -2.266], [1.602, 8.012, -2.266], [1.602, 1.602, -2.266], [1.602, 4.807, -2.266], [4.807, 9.614, -1.133], [4.807, 3.205, -1.133], [4.807, 6.409, -1.133], [1.602, 9.614, -1.133], [1.602, 3.205, -1.133], [1.602, 6.409, -1.133], [0.0, 6.409, 0.0], [0.0, 0.0, 0.0], [0.0, 3.205, 0.0], [3.205, 6.409, 0.0], [3.205, 0.0, 0.0], [3.205, 3.205, 0.0], [0.0, 8.012, 1.133], [0.0, 1.602, 1.133], [0.0, 4.807, 1.133], [3.205, 8.012, 1.133], [3.205, 1.602, 1.133], [3.205, 4.807, 1.133], [1.602, 4.807, 2.266], [1.602, 8.012, 2.266], [1.602, 1.602, 2.266], [4.807, 4.807, 2.266], [4.807, 8.012, 2.266], [4.807, 1.602, 2.266], [1.602, 6.409, 3.399], [1.602, 0.0, 3.399], [1.602, 3.205, 3.399], [4.807, 6.409, 3.399], [4.807, 0.0, 3.399], [4.807, 3.205, 3.399], [3.202, 3.205, 4.536], [3.214, 6.415, 4.531], [3.206, -0.0, 4.538], [0.001, 3.204, 4.534], [-0.01, 6.401, 4.538], [-0.002, 0.006, 4.543], [3.213, 4.812, 5.657], [3.21, 8.012, 5.671], [3.207, 1.603, 5.678], [-0.001, 4.794, 5.674], [-0.011, 8.008, 5.667], [-0.0, 1.613, 5.684], [1.596, 7.993, 6.782], [1.617, 4.836, 6.785], [1.606, 1.612, 6.815], [4.801, 4.778, 6.806], [4.803, 8.018, 6.825], [4.804, 1.616, 6.833], [1.582, 9.571, 7.903], [4.812, 6.372, 7.908], [1.638, 3.262, 7.914], [1.611, 6.418, 7.957], [4.79, 0.031, 7.98], [4.807, 3.198, 8.012], [0.067, 3.262, 9.049], [6.367, 6.401, 9.065], [3.258, 6.367, 9.06], [3.137, 9.598, 9.074], [0.016, 9.609, 9.101], [3.174, 3.234, 9.182], [0.411, 1.658, 10.085], [3.328, 7.978, 10.153], [0.07, 4.833, 10.25], [2.694, 1.564, 10.194], [6.239, 7.997, 10.239], [3.218, 4.854, 10.331], [1.614, 7.401, 11.375], [4.678, 0.806, 11.896], [1.577, 5.128, 12.027], [4.702, 8.159, 12.03], [4.959, 4.941, 12.054], [-0.025, 2.299, 12.215], [2.506, 1.202, 12.648], [4.25, 2.988, 12.958], [0.326, 0.053, 13.076], [3.457, 6.139, 13.394], [1.806, 7.801, 13.614], [6.071, 6.249, 13.794], [1.555, 3.033, 13.962], [3.657, 9.228, 14.155], [5.786, 8.407, 14.825], [1.629, 5.285, 14.84], [3.647, 2.012, 14.945], [5.746, 3.702, 14.97], [1.545, 0.364, 15.299], [3.593, 6.96, 15.619], [5.99, 1.487, 16.049], [1.491, 7.694, 16.283], [3.785, 4.6, 16.104], [4.037, 9.576, 16.53], [6.012, 6.203, 16.425], [1.749, 3.024, 16.442], [0.078, 9.143, 17.517], [2.019, 5.549, 17.508], [4.347, 2.665, 17.339], [4.651, 7.624, 17.837], [-0.012, 4.161, 17.571], [2.336, 1.049, 17.711], [0.256, 1.998, 18.547], [2.481, 8.244, 18.528], [4.5, 5.231, 18.535], [4.469, 0.481, 19.142], [0.267, 6.775, 19.044], [2.489, 3.401, 19.159], [-0.071, 8.938, 20.036], [2.301, 5.79, 19.995], [4.683, 2.908, 19.804], [4.305, 7.398, 20.286], [0.148, 4.323, 20.163], [1.951, 0.723, 20.135], [6.043, 1.475, 21.167], [1.731, 7.806, 21.146], [4.043, 4.785, 21.205], [3.697, 9.359, 21.466], [5.994, 6.227, 21.574], [1.501, 2.922, 21.519]]}}], "notes_on_the_results": {"notes": ["in cell 1 the two interfaces together are rich in the semiconductor's anions, as the search could choose among a face's endings and add atoms; a real contact with fewer to draw on could have another barrier", "the search could add or remove atoms at the chemical potentials given, as if from a reservoir, and the interface energy includes what that gained; had the two crystals been their only source, with pure elements left over, the same cells would give 2.10 J/m², or less if those elements reacted in turn"]}, "run_times": ["structure search with the learned potential PET-MAD (181 atoms): 796 s on 16 vCPUs (Intel Xeon).", "r²SCAN relaxation in our DFT code (181 atoms): 418 s on 16 vCPUs (Intel Xeon).", "r²SCAN single point in our DFT code (181 atoms): 1,965 s on 16 vCPUs (Intel Xeon)."]}